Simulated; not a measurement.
{"formula": "BaCaZr2O6", "space_group": "P4/mmm", "property": "electric field gradients and quadrupole couplings", "method": {"name": "r²SCAN", "program": "dft", "known_error": "In our tests on 74 crystals, 83 quadrupole couplings of various elements lay typically 10% from the measured ones, and within 25% four times in five, though small ones can be far off."}, "notes": ["The gradients are for atoms at rest. Vzz is the tensor's principal value of largest size. A coupling is the size of eQVzz/h, for the isotope's tabulated quadrupole moment Q (Stone, IAEA, INDC(NDS)-0833, 2021). A site's number counts its element's sites in the structure's order.", "The remaining notes are on the crystal's structure and ground state.", "The gap in r²SCAN is typically 20 to 30% too narrow, by our tests."], "caution": "The crystal's structure or ground state is in some doubt; see the notes after the results.", "values": {"sites": {"Ba": {"Vzz_1e21_V_per_m2": 0.78, "asymmetry": 0.0, "isotope": "137Ba", "quadrupole_coupling_size_MHz": 4.43, "highest_NQR_line_MHz": 2.21}, "Ca": {"Vzz_1e21_V_per_m2": -0.116, "asymmetry": 0.0, "isotope": "43Ca", "quadrupole_coupling_size_MHz": 0.114, "highest_NQR_line_MHz": 0.025}, "Zr": {"Vzz_1e21_V_per_m2": -0.24, "asymmetry": 0.0, "isotope": "91Zr", "quadrupole_coupling_size_MHz": 1.02, "highest_NQR_line_MHz": 0.305}, "O1": {"Vzz_1e21_V_per_m2": -1.58, "asymmetry": 0.0, "Vzz_axis": "along c (towards a neighbouring Zr)", "isotope": "17O", "quadrupole_coupling_size_MHz": 0.98, "highest_NQR_line_MHz": 0.294}, "O2": {"Vzz_1e21_V_per_m2": -2.56, "asymmetry": 0.0, "Vzz_axis": "along c (towards a neighbouring Zr)", "isotope": "17O", "quadrupole_coupling_size_MHz": 1.59, "highest_NQR_line_MHz": 0.476}, "O3": {"Vzz_1e21_V_per_m2": -2.25, "asymmetry": 0.04, "Vzz_axis": "at right angles to c (towards a neighbouring Zr)", "isotope": "17O", "quadrupole_coupling_size_MHz": 1.39, "highest_NQR_line_MHz": 0.418}}}, "structure": {"cell": {"a": 4.158, "c": 8.312}, "sites": [["Ba", "1a", 0, 0, 0], ["Ca", "1b", 0, 0, 0.5], ["Zr", "2h", 0.5, 0.5, 0.2556], ["O", "1c", 0.5, 0.5, 0], ["O", "1d", 0.5, 0.5, 0.5], ["O", "4i", 0, 0.5, 0.2608]], "relaxed_in": "r²SCAN", "starting_structure": "a calculated one from the Materials Project"}, "ground_state": {"method": "r²SCAN", "program": "dft", "energy_above_hull_meV_per_atom": 98, "magnetic_order": "none"}, "notes_on_the_results": {"notes": ["By Löwdin's projections, O1's p orbital along the axis of Vzz holds 1.68 electrons, and the two across it 1.67 each on average; O2's p orbital along the axis of Vzz holds 1.66 electrons, and the two across it 1.68 each on average; O3's p orbital along the axis of Vzz holds 1.67 electrons, and the two across it 1.68 each on average. These counts move charge from anions to cations, so they compare only between sites with like neighbours, and to about 0.03 electron. In our tests an imbalance of under 0.2 electron followed the gradient poorly.", "The remaining notes are on the crystal's structure and ground state.", "Another structure of this formula, one from the Materials Project in space group Imm2, lies 54 meV per atom below the crystal."]}, "run_times": {"this_property": ["r²SCAN single point with electric field gradients (10 atoms, 294 k-points): 7 s on 4 vCPUs (AMD EPYC).", "r²SCAN single point (10 atoms, 294 k-points): 17 s on 4 vCPUs (Intel Xeon).", "Together these used 96 vCPU-seconds."]}}